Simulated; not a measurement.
{"formula": "Pb4SeCl6", "space_group": "Cm", "property": "orbital make-up of the electronic states", "method": {"name": "r²SCAN+rVV10, with Löwdin's projections of the states", "program": "our DFT code", "known_error": "In our tests on 61 crystals, our DFT code and VASP agreed within 0.05 eV on a centre and 1 point on a share nine times in ten, but another choice of orbitals often changes a share by 10 to 60% of itself, and typically moves a centre by 0.1 eV, or by 0.3 for an early metal's d and 0.7 for a metal's p."}, "notes": ["Our DFT code projects the states on free atoms' orbitals, made orthogonal by Löwdin's method, and our own script averages over energy, so counts and shares are approximate.", "A shell's centre is the mean energy of the middle 80% of its filled states, over all its element's atoms, and its marks are the means around their 10% and 90% points. Its count includes its share of the bonds, so a formally empty shell has one too.", "Energies are from the valence-band top, and states are counted down to −17 eV. A shell may have gaps between its marks, so its centre is a mean and needn't be a level. Weight in a distant band can pull a mark far out, and the centre too.", "The shares of the highest filled and the lowest empty state are means over any states that are degenerate with them. Those within 0.3 eV can differ, since a flatter band nearby can outweigh that state.", "The rest of the states lies in shells that aren't named, such as most elements' outer s, or in no orbital, as between the atoms.", "These states are calculated without spin–orbit coupling, which would split Pb 6p and Se 4p.", "The remaining notes are on the crystal's structure and ground state.", "Without spin–orbit coupling, the gap in r²SCAN+rVV10 of a halide of Tl or Pb is typically about 10% too narrow.", "With spin–orbit coupling a gap in r²SCAN+rVV10 is usually too narrow, so it needn't be nearer the real one than the gap without."], "caution": "The crystal's structure or ground state is in some doubt; see the notes after the results.", "values": {"filled_shells": {"Pb 6s": {"electrons_per_atom": 2.0, "centre_eV": -6.68, "lower_mark_eV": -8.3, "upper_mark_eV": -1.5}, "Pb 6p": {"electrons_per_atom": 1.3, "centre_eV": null, "lower_mark_eV": null, "upper_mark_eV": -0.8}, "Se 4p": {"electrons_per_atom": 4.6, "centre_eV": -0.9, "lower_mark_eV": -4.4, "upper_mark_eV": -0.2}, "Cl 3p": {"electrons_per_atom": 5.5, "centre_eV": -2.64, "lower_mark_eV": -4.5, "upper_mark_eV": -1.4}}, "shares_within_0.3_eV_of_the_valence_band_top_percent": {"Se 4p": 55, "Cl 3p": 18, "Pb 6p": 14, "Pb 6s": 12, "the rest": 1}, "shares_within_0.3_eV_of_the_conduction_band_bottom_percent": {"Pb 6p": 78, "Cl 3p": 7, "Se 4p": 2, "Pb 6s": 1, "the rest": 13}, "shares_of_the_highest_filled_state_percent": {"Se 4p": 52, "Cl 3p": 20, "Pb 6p": 14, "Pb 6s": 13, "the rest": 2}, "shares_of_the_lowest_empty_state_percent": {"Pb 6p": 80, "Cl 3p": 4, "Se 4p": 2, "Pb 6s": 1, "the rest": 14}}, "structure": {"cell": {"a": 17.168, "b": 4.293, "c": 9.289, "beta": 120.96}, "sites": [["Pb", "2a", 0, 0, 0], ["Pb", "2a", 0.2553, 0, 0.5071], ["Pb", "2a", 0.4927, 0, 0.4761], ["Pb", "2a", 0.724, 0, -0.0348], ["Se", "2a", 0.5148, 0, 0.8107], ["Cl", "2a", 0.1367, 0, 0.6611], ["Cl", "2a", 0.1964, 0, 0.1392], ["Cl", "2a", 0.378, 0, 0.0889], ["Cl", "2a", 0.6219, 0, 0.3352], ["Cl", "2a", 0.8123, 0, 0.7466], ["Cl", "2a", 0.866, 0, 0.4105]], "relaxed_in": "r²SCAN+rVV10", "starting_structure": "a calculated one from the Alexandria database"}, "ground_state": {"method": "r²SCAN+rVV10", "program": "our DFT code", "energy_above_hull_meV_per_atom": 28, "magnetic_order": "none"}, "notes_on_the_results": {"notes": ["Part of Pb 6p lies far down, among the s bands, which pull its lower mark down to −14.5 eV, and can pull its centre too, which comes out at −4.42 eV, so neither is given as a value.", "The remaining notes are on the crystal's structure and ground state.", "The crystal's relaxation moved far from the starting structure."]}, "run_times": {"this_property": ["Our DFT code, r²SCAN+rVV10 single point with density of states (11 atoms, 7×7×7 k-mesh, 14×14×14 k-mesh for the density of states): 3.2 min on 16 vCPUs (Intel Xeon)."]}}